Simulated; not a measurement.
{"formula": "Na6Po2O", "space_group": "P-3m1", "property": "refractive index and optical absorption", "method": {"name": "r²SCAN with spin–orbit coupling, by independent particles, with the shift that would give HSE06's gap without the coupling, and without excitons, local fields or phonons", "program": "dft", "known_error": "In our tests it missed 15 measured gaps of compounds of Tl, Pb or Bi by 0.4 eV on average, mostly too low, and eight refractive indices were 4% too high."}, "notes": ["Each transition is smeared by 0.1 eV, which limits how well an onset is placed.", "The remaining notes are on the crystal's structure and ground state.", "Nearly all the compounds of Po from which the hull is built are copies of like elements' compounds, so a missing competing phase is likelier than usual.", "Without spin–orbit coupling, the gap in r²SCAN of a compound of Pb, Bi or Po can be far wider than the real one, as it is in PbTe and Bi₂Te₃.", "With spin–orbit coupling a gap in r²SCAN is usually too narrow, so it needn't be nearer the real one than the gap without."], "caution": "Some of these results are doubtful; see the notes after them.", "values": {"refractive_index_at_long_wavelengths": 2.38, "electronic_permittivity": 5.68, "refractive_index_at_589_nm": 2.53, "refractive_index_at_589_nm_by_polarisation": {"across c": 2.51, "along c": 2.58}, "birefringence_at_long_wavelengths": 0.044, "birefringence_at_589_nm": 0.076, "abbe_number": null, "onset_of_direct_absorption_at_1_per_μm_eV": 1.15, "onset_above_band_gap_eV": 0.13, "onset_of_direct_absorption_at_10_per_μm_eV": 2.52, "direct_absorption_at_589_nm_per_μm": 7.1, "efficiency_of_an_ideal_solar_cell_0.5_μm_thick_by_direct_absorption_percent": 27.9}, "structure": {"cell": {"a": 6.908, "c": 5.37}, "sites": [["Na", "6i", 0.164, 0.836, 0.2152], ["Po", "2d", "1/3", "2/3", 0.7185], ["O", "1a", 0, 0, 0]], "relaxed_in": "r²SCAN", "starting_structure": "a guess, made by putting other elements into another crystal's structure, with its cell estimated from like compounds, by learned potentials and a fit to DFT's volumes"}, "ground_state": {"method": "r²SCAN", "program": "dft", "energy_above_hull_meV_per_atom": 13, "magnetic_order": "none"}, "notes_on_the_results": {"notes": ["Every transition is moved up by 0.18 eV, which without the coupling would make the least direct gap 1.60 eV, as in HSE06. The coupling narrows r²SCAN's least direct gap by 0.52 eV, to 0.90 eV, which the shift makes 1.08 eV. It narrows r²SCAN's band gap by 0.37 eV, and the same change turns the 1.39 eV in HSE06 into 1.02 eV.", "The polarisations' onsets lie close together: their spread, from where one reaches 1 per μm to where all do, is 0.03 eV.", "Up to 8 eV, the mean ε₂, smoothed by 0.1 eV, has peaks of 5.2 at 3.4 eV and 6.7 at 5.3 eV.", "Light of 589 nm lies above the direct gap, so the index there is the real part of a complex one, which we haven't tested and which can change fast with the wavelength. The mean index rises by 0.1188 from 656 to 486 nm, for an Abbe number of 12.9, which doesn't count, since the crystal absorbs at or near those wavelengths.", "Sunlight (AM1.5G) offers 47.2 mA/cm² above the band gap of 1.02 eV, of which a film 500 nm thick on a mirror, with no reflection at its front, absorbs 41.7 by direct transitions. With only the radiative loss of a perfect absorber with that gap, a film's efficiency would be 27.9%.", "Without the coupling, by the same functional and shift, absorption would reach 1 per μm at 1.64 eV, which is 0.25 eV above its band gap of 1.39 eV; the spread between polarisations would be 0.09 eV; at 589 nm the absorption would be 5.4 per μm and the index 2.58; a film's efficiency would be 24.1%."]}, "run_times": {"this_property": ["r²SCAN single point (9 atoms, 60 k-points): 9 s on 4 vCPUs (Intel Xeon).", "HSE06 single point with band energies (9 atoms, 80 k-points, bands at 4 k-points): 55 s on 16 vCPUs (Intel Xeon).", "r²SCAN+SOC single point with band energies (9 atoms, 60 k-points, with a search for the band edges over many further k-points): 2.0 min on 16 vCPUs (Intel Xeon).", "r²SCAN+SOC single point with independent-particle optics (9 atoms, 243 k-points, 6,561-point k-mesh for the optics, 82 empty bands): 18 min on 32 vCPUs (Intel Xeon).", "r²SCAN single point with independent-particle optics (9 atoms, 243 k-points, 6,561-point k-mesh for the optics, 41 empty bands): 3.9 min on 16 vCPUs (Intel Xeon).", "r²SCAN single point with independent-particle optics (9 atoms, 96 k-points, 41 empty bands, k·p interpolation between the k-points): 5.7 min on 4 vCPUs (Intel Xeon).", "Together these used 12 vCPU-hours."]}}